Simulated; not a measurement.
{"formula": "Cd4SiS6", "space_group": "Cc", "property": "surface energy and band edges", "of": {"face": "(1 1 -1)", "terminations": ["Cd2S4, with 2 S at 0.22 Å beneath it as cut", "Cd2S2, with Cd at 0.36 Å beneath it as cut"]}, "method": {"name": "r²SCAN on a slab", "program": "dft"}, "notes": ["The slab's two sides differ, so its energy and stress are their means, and any pair of numbers is in the order of the terminations.", "The slab is bare and stoichiometric. A learned potential (PET-OMat) chose its cut.", "The remaining notes are on the crystal's structure and ground state.", "The gap in r²SCAN is typically 20 to 30% too narrow, by our tests."], "caution": "Some of these results are doubtful; see the notes after them.", "values": {"mean_surface_energy_J_per_m2": null, "ionisation_energy_eV": null, "electron_affinity_eV": null}, "structure": {"cell": {"a": 12.432, "b": 7.097, "c": 12.457, "beta": 110.54}, "sites": [["Cd", "4a", 0, 0.0774, 0], ["Cd", "4a", 0.1319, 0.3023, 0.3446], ["Cd", "4a", 0.3167, 0.3879, 0.6926], ["Cd", "4a", 0.3441, 0.1056, 0.0043], ["Si", "4a", 0.0674, 0.23, 0.7549], ["S", "4a", 0.1116, 0.4719, 0.6768], ["S", "4a", 0.1373, 0.0131, 0.2068], ["S", "4a", 0.1405, 0.2703, 0.9354], ["S", "4a", 0.3222, 0.2485, 0.507], ["S", "4a", 0.3863, 0.2617, 0.2031], ["S", "4a", 0.4485, 0.2707, 0.8862]], "relaxed_in": "r²SCAN", "starting_structure": "a measured one from the Crystallography Open Database", "slab": {"atoms": 66, "thickness_A": 17.5, "surface_cell": {"a": 7.16, "b": 12.33, "gamma": 90.7}}}, "ground_state": {"method": "r²SCAN", "program": "dft", "energy_above_hull_meV_per_atom": 0, "magnetic_order": "none"}, "notes_on_the_results": {"notes": ["As cut, the slab has an electric field inside, from a polar cut or from charge that passes between its sides, and it wasn't relaxed. Another termination of this face needn't have one. Such a field tilts a slab's levels, and makes its energy depend on its thickness. So its figures are unreliable, and none is given as a value.", "The cut breaks 6.8 Cd–S (2.53 to 2.69 Å) bonds per nm², besides 1.1 Cd–S (3.23 Å) contacts, for the two new faces together."], "on_the_method": {"known_error": "None applies, since it gives no value."}}, "run_times": {"this_property": ["The learned potential PET-OMat, first guess at the structure, which DFT may not use (22 atoms): 12 s on 4 vCPUs (AMD EPYC).", "The learned potential PET-OMat, screening and relaxations of candidate slabs, 6 runs (at most 128 atoms): from 73 s (1 face) to 5.8 min (14 faces) on 16 vCPUs, summing to 22 min.", "r²SCAN single point, 30 runs: from 15 s (44 atoms, 20 k-points) to 6.5 min (132 atoms, 20 k-points, cell with vacuum) on 16 vCPUs (AMD EPYC), summing to 61 min.", "r²SCAN single point, 6 runs (22 atoms): from 36 s (24 k-points) to 67 s (30 k-points) on 4 vCPUs (Intel Xeon), summing to 5.1 min.", "r²SCAN single point with band energies, 2 runs (22 atoms, bands at 1 k-point): 30 s (15 k-points) and 44 s (24 k-points) on 4 vCPUs (Intel Xeon).", "HSE06 single point (22 atoms, 24 k-points): 34 s on 32 vCPUs (Intel Xeon).", "Together these used 23 vCPU-hours.", "These runs were for 9 cuts of its faces together."]}}